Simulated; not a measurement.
{"formula": "InP4N7", "space_group": "Pmn2_1", "property": "relaxed structure and formation energy", "method": {"name": "r²SCAN", "program": "dft", "known_error": "On compounds other than oxides and halides in our tests, it missed measured formation enthalpies by 0.06 eV per atom and volumes by 1.6% on average. Its competing phases and elements may have used any of our builds. Put on one zero, their energies agreed within 0.13 meV per atom in nine of ten, but about one magnetic run in fifty ended in another state."}, "notes": ["A learned potential took the relaxation's first steps, and DFT finished it. No distortion of lower symmetry was looked for, except any that an order of spins or orbitals brings, so the crystal may be unstable against one.", "The hull is built from a list of measured and predicted phases of these elements, in the same method. Most of those were relaxed by a learned potential and then loosely by DFT, which in a few left the potential's cell as it was.", "A label such as P1 counts that element's sites, in the structure's order.", "Our list of phases has no other structure of this formula, so none was compared.", "The gap in r²SCAN is typically 20 to 30% too narrow, by our tests."], "structure": {"cell": {"a": 12.233, "b": 4.982, "c": 4.672}, "sites": [["In", "2a", 0, 0.1729, 0], ["P", "4b", 0.119, 0.673, 0.4816], ["P", "4b", 0.2477, 0.8212, 0.9547], ["N", "2a", 0, 0.7485, 0.3692], ["N", "4b", 0.1345, 0.7532, 0.8101], ["N", "4b", 0.1511, 0.3699, 0.4084], ["N", "4b", 0.2133, 0.8794, 0.3066]], "relaxed_in": "r²SCAN", "before_relaxation": {"source": "a calculated one from the Alexandria database", "space_group": "Pmn2_1", "cell": {"a": 12.323, "b": 5.02, "c": 4.709}, "sites": [["In", "2a", 0, 0.1835, 0], ["P", "4b", 0.1191, 0.6732, 0.4851], ["P", "4b", 0.2478, 0.8219, 0.9575], ["N", "2a", 0, 0.7452, 0.3738], ["N", "4b", 0.1346, 0.7551, 0.8127], ["N", "4b", 0.1513, 0.3702, 0.4134], ["N", "4b", 0.2128, 0.8798, 0.3093]]}}, "values": {"formation_energy_eV_per_atom": -0.417, "energy_above_hull_meV_per_atom": 61, "cohesive_energy_eV_per_atom": 4.54, "band_gap_eV": 3.23, "gap_is_direct": false, "least_direct_gap_eV": 3.26, "density_g_per_cm3": 3.93, "volume_Å3_per_atom": 11.86, "magnetic_order": "none", "dimensions_of_bonding": 3, "is_polar": true, "nearest_neighbours_Å": {"P–N": 1.58, "In–N": 2.73}, "neighbours": {"In": "5 N (1 at 2.73, 2 at 2.81 and 2 at 2.83 Å) [3 more N at 3.32 to 3.35 Å]", "P1 and P2": "4 N at 1.58 to 1.75 Å", "N1, N2 and N3": "2 P at 1.58 to 1.60 Å (125 to 137° apart) and 1 In at 2.73 to 2.83 Å", "N4": "3 P (1 at 1.71, 1 at 1.72 and 1 at 1.75 Å)"}, "lowest_mixture_of_other_formulas": [{"formula": "In3P7N12", "space_group": "R3m", "share_of_atoms": 0.611, "formation_energy_eV_per_atom": -0.526, "structure_is_from": "our own calculations"}, {"formula": "P3N5", "space_group": "C2/c", "share_of_atoms": 0.37, "formation_energy_eV_per_atom": -0.421, "structure_is_from": "the Materials Project"}, {"formula": "N2", "space_group": "Pa-3", "share_of_atoms": 0.018, "formation_energy_eV_per_atom": -0.016, "structure_is_from": "the Materials Project"}], "energy_above_that_mixture_meV_per_atom": 61}, "notes_on_the_results": {"notes": ["Through its 5 N, In shares corners with 10 P. Through its 4 N, P1 shares corners with 3 In and 5 P (P–N–P 120 to 137°). Through its 4 N, P2 shares corners with 2 In and 6 P (P–N–P 118 to 137°).", "The formation energy is relative to tetragonal In, black P (measured enthalpies usually start from red P or else from white P, which lies higher) and N₂ molecules.", "No moments survive from a start with parallel spins.", "The band gap is indirect, from a point near k = (0, 0.35, 0.08) to the zone-boundary point k = (0, 0.5, 0). At their nearest, the two edges' k-points lie 0.22 Å⁻¹ apart. The least direct gap lies at the zone-boundary point k = (0, 0.5, 0). Here k is in the reciprocal axes of the conventional cell."]}, "run_times": {"relaxation_and_ground_state": ["The learned potential PET-MAD, first guess at the structure, which DFT may not use (24 atoms): 20 s on 4 vCPUs (AMD EPYC).", "r²SCAN single point (24 atoms, 32 k-points, spin-polarised): 31 s on 4 vCPUs (AMD EPYC).", "r²SCAN relaxation, 2 runs (24 atoms): 15 s (128 k-points, 2 steps) and 16 s (32 k-points, 9 steps) on 16 vCPUs (AMD EPYC).", "r²SCAN single point with band energies, 2 runs (24 atoms, 32 k-points): 14 s (bands at 70 k-points) and 15 s (bands at 44 k-points) on 16 vCPUs (AMD EPYC).", "r²SCAN single point with band energies (24 atoms, 32 k-points, bands at 17 k-points): 24 s on 4 vCPUs (AMD EPYC).", "Together these used 21 vCPU-minutes."]}}